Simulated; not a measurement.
{"formula": "Sc5Au4Sn", "space_group": "P4/mmm", "property": "relaxed structure and formation energy", "method": {"name": "r²SCAN", "program": "our DFT code", "known_error": "On alloys and other crystals with few anions or none in our tests, it missed measured formation enthalpies by 0.05 eV per atom and volumes by 1.5% on average. Its competing phases and elements may have used any of our builds. Put on one zero, their energies agreed within 0.13 meV per atom in nine of ten, but about one magnetic run in fifty ended in another state."}, "notes": ["A learned potential took the relaxation's first steps, and DFT finished it. No distortion of lower symmetry was looked for, except any that an order of spins or orbitals brings, so the crystal may be unstable against one.", "The values with spin–orbit coupling rest on a further run, with no atom moved and the spins started along c. All the others leave it out. In our tests on six compounds, our DFT code and VASP differed by 0.01 eV per atom on average in the coupling's effect on the formation energy.", "The hull is built from a list of measured and predicted phases of these elements, in the same method. Most of those were relaxed by a learned potential and then loosely by DFT, which in a few left the potential's cell as it was.", "In our tests the cohesive energies of 22 transition metals missed by 0.4 eV per atom on average, and a compound carries its elements' errors in proportion.", "The states at the Fermi level are averaged over about 0.1 eV.", "A label such as Sc1 counts that element's sites, in the structure's order.", "The formation energy is relative to hcp Sc (ferromagnetic in r²SCAN, unlike the real metal; the moments lower that metal by about 40 meV per Sc atom), fcc Au and grey Sn.", "Our list of phases has no other structure of this formula, so none was compared.", "r²SCAN puts grey tin, the reference for Sn, about 0.1 eV per atom too far below white tin, the metal (against the real difference in Mehl et al., arXiv:2010.07168). So a metal's formation energy can be about 0.1 eV too high for each Sn atom, as our fit to measured intermetallics also finds, with a wide scatter. That changes its energy above the hull only where elemental Sn is a competing phase."], "caution": "Some of these results are doubtful; see the notes after them.", "structure": {"cell": {"a": 3.376, "c": 17.609}, "sites": [["Sc", "1a", 0, 0, 0], ["Sc", "2g", 0, 0, 0.1923], ["Sc", "2g", 0, 0, 0.3856], ["Au", "2h", 0.5, 0.5, 0.0962], ["Au", "2h", 0.5, 0.5, 0.2867], ["Sn", "1d", 0.5, 0.5, 0.5]], "relaxed_in": "r²SCAN", "before_relaxation": {"source": "a calculated one from the Alexandria database", "space_group": "P4/mmm", "cell": {"a": 3.396, "c": 17.648}, "sites": [["Sc", "1a", 0, 0, 0], ["Sc", "2g", 0, 0, 0.1928], ["Sc", "2g", 0, 0, 0.3867], ["Au", "2h", 0.5, 0.5, 0.096], ["Au", "2h", 0.5, 0.5, 0.2884], ["Sn", "1d", 0.5, 0.5, 0.5]]}}, "values": {"formation_energy_eV_per_atom": -0.791, "energy_above_hull_meV_per_atom": 51, "cohesive_energy_eV_per_atom": 4.5, "band_gap_eV": 0.0, "states_at_fermi_level_per_eV_per_atom": 0.67, "unenhanced_sommerfeld_coefficient_mJ_per_K2_per_mol_of_atoms": 1.58, "density_g_per_cm3": 9.36, "volume_Å3_per_atom": 20.07, "magnetic_order": "ferromagnetic", "kind_of_order_is_decided_in_this_method": false, "net_moment_μB_per_formula_unit": 0.31, "formation_energy_with_spin_orbit_eV_per_atom": -0.816, "band_gap_with_spin_orbit_eV": 0.0, "states_at_fermi_level_with_spin_orbit_per_eV_per_atom": 0.68, "dimensions_of_bonding": 3, "is_polar": false, "nearest_neighbours_Å": {"Sc–Au": 2.91, "Sc–Sn": 3.12}, "neighbours": {"Sc1": "8 Au at 2.93 Å and 6 Sc (4 at 3.38 and 2 at 3.39 Å)", "Sc2": "8 Au (4 at 2.91 and 4 at 2.93 Å) and 6 Sc (4 at 3.38, 1 at 3.39 and 1 at 3.41 Å)", "Sc3": "4 Au at 2.95 Å, 4 Sn at 3.12 Å and 5 Sc (4 at 3.38 and 1 at 3.41 Å)", "Au1": "8 Sc at 2.93 Å and 6 Au (1 at 3.36, 4 at 3.38 and 1 at 3.39 Å)", "Au2": "8 Sc (4 at 2.91 and 4 at 2.95 Å) and 5 Au (1 at 3.36 and 4 at 3.38 Å)", "Sn": "8 Sc at 3.12 Å and 4 Sn at 3.38 Å"}, "shortest_distances_of_other_pairs_Å": {"Au–Sn": 3.76}, "lowest_mixture_of_other_formulas": [{"formula": "ScAu", "space_group": "Cmcm", "share_of_atoms": 0.72, "formation_energy_eV_per_atom": -0.86, "structure_is_by_analogy": true}, {"formula": "Sc5Sn3", "space_group": "P6_3/mcm", "share_of_atoms": 0.16, "formation_energy_eV_per_atom": -0.753, "structure_is_from": "the Materials Project"}, {"formula": "ScAuSn", "space_group": "F-43m", "share_of_atoms": 0.12, "formation_energy_eV_per_atom": -0.852, "structure_is_from": "the Materials Project"}], "energy_above_that_mixture_meV_per_atom": 51}, "notes_on_the_results": {"notes": ["The ScAu in the mixture lies 5 meV per atom below a measured form, which is in space group Pm-3m (COD 1510291).", "The magnetic order is undecided, since the lowest states are too close to rank with confidence. DFT often gives a metal weak moments that the real one lacks, so this one's may not be real."]}, "run_times": {"relaxation_and_ground_state": ["The learned potential PET-MAD, first guess at the structure, which DFT may not use (10 atoms): 12 s on 4 vCPUs (AMD EPYC).", "Our DFT code, r²SCAN single point, 12 runs: from 8 s (10 atoms, 162 k-points, light settings) to 63 s (20 atoms, 81 k-points, spin-polarised, light settings) on 4 vCPUs (AMD EPYC), summing to 5.0 min.", "Our DFT code, r²SCAN single point, 9 runs (spin-polarised): from 16 s to 61 s (both of those: 20 atoms, 98 k-points, light settings) on 16 vCPUs (AMD EPYC), summing to 5.2 min.", "Our DFT code, r²SCAN relaxation, 3 runs (10 atoms, 256 k-points): from 10 s (3 steps) to 22 s (spin-polarised, 4 steps) on 16 vCPUs (AMD EPYC), summing to 50 s.", "Our DFT code, r²SCAN single point with band energies (10 atoms, 484 k-points, bands at 126 k-points, spin-polarised): 26 s on 16 vCPUs (AMD EPYC).", "Our DFT code, r²SCAN single point with density of states (10 atoms, 98 k-points, 784-point k-mesh for the density of states, spin-polarised): 17 s on 16 vCPUs (AMD EPYC).", "Our DFT code, r²SCAN+SOC single point with density of states (10 atoms, 98 k-points, 784-point k-mesh for the density of states): 33 s on 16 vCPUs (AMD EPYC).", "Together these used 2.3 vCPU-hours."]}}